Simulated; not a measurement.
{"series": "The ions of MoCl2X2, in the gas", "what_changes": "the ligand X", "about": "These values are gathered from the members' own records, and the series may have further members that aren't given here. A pair of members is compared in the methods that have both. The methods disagree on it if two put it in opposite orders, each by more than any stated margin, and it's otherwise too close to tell if one is within that margin. Signs are counted likewise. A percentage is null where the mean size is within the margin. Agreement between methods doesn't show that they're right.", "quantities": [{"quantity": "the vertical ionisation energy, in eV", "methods_and_checks": ["Single points in PySCF, in a triple-zeta basis with diffuse functions (quadruple zeta for CCSD(T)), on ωB97X-D3(BJ) structures, with a shared spin–orbit shift and, unless the value is vertical, zero-point energy. A member may never have been made. The check that follows covers only the members that are marked as within it. On 24 measured vertical ionisation energies of transition metals' compounds (d⁰ and d¹⁰ halides and oxides, metallocenes and two carbonyls), ωB97M-V is off by a mean of 0.22 eV (2.3%), which passes the limit of 5% that was set beforehand, as do its trends."], "members": [{"member": "MoCp2Cl2 (X = Cp)", "ωB97M-V": 6.97, "PBE0-D3(BJ)": 6.8, "r²SCAN-D4": 6.7, "B2GP-PLYP-D3(BJ)": 6.81}, {"member": "MoH2Cl2 (X = H)", "ωB97M-V": 9.13, "PBE0-D3(BJ)": 9.05, "r²SCAN-D4": 8.89, "B2GP-PLYP-D3(BJ)": 8.9, "CCSD(T)": 8.95}, {"member": "MoF2Cl2 (X = F)", "ωB97M-V": 9.52, "PBE0-D3(BJ)": 9.39, "r²SCAN-D4": 9.05, "B2GP-PLYP-D3(BJ)": 9.17, "CCSD(T)": 9.3}, {"member": "MoCl2Br2 (X = Br)", "ωB97M-V": 8.92, "PBE0-D3(BJ)": 8.7, "r²SCAN-D4": 8.44, "B2GP-PLYP-D3(BJ)": 8.37, "CCSD(T)": 8.6}], "agreement": {"margin": 0.05, "all methods": {"on_each_member's_sign": {"agree": 4, "disagree": 0}, "on_each_pair's_order": {"agree": 6, "disagree": 0}}, "PBE0-D3(BJ) against ωB97M-V": {"on_each_member's_sign": {"agree": 4, "disagree": 0}, "on_each_pair's_order": {"agree": 6, "disagree": 0}, "mean_difference": -0.15, "mean_absolute_difference_as_percent_of_the_mean_size": 1.7, "mean_absolute_difference_in_changes_between_members_as_percent_of_their_mean_size": 5.9}, "r²SCAN-D4 against ωB97M-V": {"on_each_member's_sign": {"agree": 4, "disagree": 0}, "on_each_pair's_order": {"agree": 6, "disagree": 0}, "mean_difference": -0.365, "mean_absolute_difference_as_percent_of_the_mean_size": 4.2, "mean_absolute_difference_in_changes_between_members_as_percent_of_their_mean_size": 11.7}, "B2GP-PLYP-D3(BJ) against ωB97M-V": {"on_each_member's_sign": {"agree": 4, "disagree": 0}, "on_each_pair's_order": {"agree": 6, "disagree": 0}, "mean_difference": -0.323, "mean_absolute_difference_as_percent_of_the_mean_size": 3.7, "mean_absolute_difference_in_changes_between_members_as_percent_of_their_mean_size": 16.4}, "CCSD(T) against ωB97M-V": {"on_each_member's_sign": {"agree": 3, "disagree": 0}, "on_each_pair's_order": {"agree": 3, "disagree": 0}, "mean_difference": -0.24, "mean_absolute_difference_as_percent_of_the_mean_size": 2.6, "mean_absolute_difference_in_changes_between_members_as_percent_of_their_mean_size": 23.3}}}, {"quantity": "the adiabatic ionisation energy, in eV", "methods_and_checks": ["Single points in PySCF, in a triple-zeta basis with diffuse functions (quadruple zeta for CCSD(T)), on ωB97X-D3(BJ) structures, with a shared spin–orbit shift and, unless the value is vertical, zero-point energy. A member may never have been made. Each ion has the lowest form that any start reached. Other isomers weren't searched for, and may lie lower. The check that follows covers only the members that are marked as within it. On 23 measured adiabatic ionisation energies of transition metals' compounds (small oxides, carbonyls, Cp compounds and three monofluorides), ωB97M-V is off by a mean of 0.22 eV (2.9%), which passes the limit of 5% that was set beforehand, as do its trends."], "members": [{"member": "MoCp2Cl2 (X = Cp)", "ωB97M-V": 6.65, "PBE0-D3(BJ)": 6.5, "r²SCAN-D4": 6.42, "B2GP-PLYP-D3(BJ)": 6.5}, {"member": "MoH2Cl2 (X = H)", "note": "MoH2Cl2⁺ has 1 new H–H contact at a bonding distance (0.79 Å). So this value isn't comparable with an intact ion's. The methods disagree on the spin of MoH2Cl2⁺: the doublet is lower in r²SCAN-D4, by up to 0.07 eV. The relaxed MoH2Cl2⁺ is taken as the quartet in every method.", "ωB97M-V": 8.72, "PBE0-D3(BJ)": 8.67, "r²SCAN-D4": 8.77, "B2GP-PLYP-D3(BJ)": 8.68, "CCSD(T)": 8.75}, {"member": "MoF2Cl2 (X = F)", "ωB97M-V": 9.19, "PBE0-D3(BJ)": 9.06, "r²SCAN-D4": 8.82, "B2GP-PLYP-D3(BJ)": 8.94, "CCSD(T)": 9.06}, {"member": "MoCl2Br2 (X = Br)", "ωB97M-V": 8.78, "PBE0-D3(BJ)": 8.58, "r²SCAN-D4": 8.4, "B2GP-PLYP-D3(BJ)": 8.33, "CCSD(T)": 8.57}], "agreement": {"margin": 0.05, "all methods": {"on_each_member's_sign": {"agree": 4, "disagree": 0}, "on_each_pair's_order": {"agree": 4, "disagree": 1, "too_close_to_tell": 1}}, "PBE0-D3(BJ) against ωB97M-V": {"on_each_member's_sign": {"agree": 4, "disagree": 0}, "on_each_pair's_order": {"agree": 5, "disagree": 1}, "mean_difference": -0.132, "mean_absolute_difference_as_percent_of_the_mean_size": 1.6, "mean_absolute_difference_in_changes_between_members_as_percent_of_their_mean_size": 6.1}, "r²SCAN-D4 against ωB97M-V": {"on_each_member's_sign": {"agree": 4, "disagree": 0}, "on_each_pair's_order": {"agree": 4, "disagree": 1, "too_close_to_tell": 1}, "mean_difference": -0.232, "mean_absolute_difference_as_percent_of_the_mean_size": 3.1, "mean_absolute_difference_in_changes_between_members_as_percent_of_their_mean_size": 18.6}, "B2GP-PLYP-D3(BJ) against ωB97M-V": {"on_each_member's_sign": {"agree": 4, "disagree": 0}, "on_each_pair's_order": {"agree": 5, "disagree": 1}, "mean_difference": -0.223, "mean_absolute_difference_as_percent_of_the_mean_size": 2.7, "mean_absolute_difference_in_changes_between_members_as_percent_of_their_mean_size": 17.3}, "CCSD(T) against ωB97M-V": {"on_each_member's_sign": {"agree": 3, "disagree": 0}, "on_each_pair's_order": {"agree": 2, "disagree": 1}, "mean_difference": -0.103, "mean_absolute_difference_as_percent_of_the_mean_size": 1.4, "mean_absolute_difference_in_changes_between_members_as_percent_of_their_mean_size": 51.1}}}, {"quantity": "the adiabatic electron affinity, in eV", "methods_and_checks": ["Single points in PySCF, in a triple-zeta basis with diffuse functions (quadruple zeta for CCSD(T)), on ωB97X-D3(BJ) structures, with a shared spin–orbit shift and, unless the value is vertical, zero-point energy. A member may never have been made. Each ion has the lowest form that any start reached. Other isomers weren't searched for, and may lie lower. The check that follows covers only the members that are marked as within it. On 36 measured adiabatic electron affinities of transition metals' compounds (mostly oxides and carbonyls, with only two halides), ωB97M-V is off by a mean of 0.20 eV (9.8%), which passes the limit of 12% that was set beforehand, as do its trends."], "members": [{"member": "MoCp2Cl2 (X = Cp)", "note": "MoCp2Cl2⁻ has 1 stretched or broken Mo–Cl bond (4.59 Å). Without the long bond, its pieces are C10H10ClMo (Hirshfeld charge -0.28) and Cl (Hirshfeld charge -0.72). So this value isn't comparable with an intact ion's.", "ωB97M-V": 1.73, "PBE0-D3(BJ)": 1.58, "r²SCAN-D4": 1.56, "B2GP-PLYP-D3(BJ)": 1.39}, {"member": "MoH2Cl2 (X = H)", "ωB97M-V": 2.47, "PBE0-D3(BJ)": 2.37, "r²SCAN-D4": 2.28, "B2GP-PLYP-D3(BJ)": 2.35, "CCSD(T)": 2.46}, {"member": "MoF2Cl2 (X = F)", "ωB97M-V": 2.69, "PBE0-D3(BJ)": 2.49, "r²SCAN-D4": 2.34, "B2GP-PLYP-D3(BJ)": 2.53, "CCSD(T)": 2.66}, {"member": "MoCl2Br2 (X = Br)", "ωB97M-V": 3.01, "PBE0-D3(BJ)": 2.77, "r²SCAN-D4": 2.59, "B2GP-PLYP-D3(BJ)": 2.68, "CCSD(T)": 2.89}], "agreement": {"margin": 0.05, "all methods": {"on_each_member's_sign": {"agree": 4, "disagree": 0}, "on_each_pair's_order": {"agree": 6, "disagree": 0}}, "PBE0-D3(BJ) against ωB97M-V": {"on_each_member's_sign": {"agree": 4, "disagree": 0}, "on_each_pair's_order": {"agree": 6, "disagree": 0}, "mean_difference": -0.172, "mean_absolute_difference_as_percent_of_the_mean_size": 7.0, "mean_absolute_difference_in_changes_between_members_as_percent_of_their_mean_size": 11.6}, "r²SCAN-D4 against ωB97M-V": {"on_each_member's_sign": {"agree": 4, "disagree": 0}, "on_each_pair's_order": {"agree": 6, "disagree": 0}, "mean_difference": -0.283, "mean_absolute_difference_as_percent_of_the_mean_size": 11.4, "mean_absolute_difference_in_changes_between_members_as_percent_of_their_mean_size": 22.4}, "B2GP-PLYP-D3(BJ) against ωB97M-V": {"on_each_member's_sign": {"agree": 4, "disagree": 0}, "on_each_pair's_order": {"agree": 6, "disagree": 0}, "mean_difference": -0.237, "mean_absolute_difference_as_percent_of_the_mean_size": 9.6, "mean_absolute_difference_in_changes_between_members_as_percent_of_their_mean_size": 20.4}, "CCSD(T) against ωB97M-V": {"on_each_member's_sign": {"agree": 3, "disagree": 0}, "on_each_pair's_order": {"agree": 3, "disagree": 0}, "mean_difference": -0.0533, "mean_absolute_difference_as_percent_of_the_mean_size": 2.0, "mean_absolute_difference_in_changes_between_members_as_percent_of_their_mean_size": 20.4}}}, {"quantity": "the peak of the total cross section for ionisation by electrons, in Å²", "methods_and_checks": ["The binary-encounter-Bethe (BEB) model, on PySCF's Hartree–Fock orbitals with its threshold moved to DFT's ionisation energy, or on G₀W₀'s levels from ωB97X-D3(BJ). Both have core potentials beyond Ne. On 1 measured peak cross section of a transition metal's compound, BEB on Hartree–Fock's levels is off by 0.30 Å² (2.0%), but that is too few to judge."], "members": [{"member": "MoCp2Cl2 (X = Cp)", "BEB on Hartree–Fock's levels": 32.9, "BEB on G₀W₀'s levels": 38.1}, {"member": "MoH2Cl2 (X = H)", "BEB on Hartree–Fock's levels": 11.1, "BEB on G₀W₀'s levels": 12.9}, {"member": "MoF2Cl2 (X = F)", "BEB on Hartree–Fock's levels": 11.3, "BEB on G₀W₀'s levels": 13.3}, {"member": "MoCl2Br2 (X = Br)", "BEB on Hartree–Fock's levels": 17.4, "BEB on G₀W₀'s levels": 20.1}], "agreement": {"BEB on G₀W₀'s levels against BEB on Hartree–Fock's levels": {"on_each_member's_sign": {"agree": 4, "disagree": 0}, "on_each_pair's_order": {"agree": 6, "disagree": 0}, "mean_difference": 2.93, "mean_absolute_difference_as_percent_of_the_mean_size": 16.1, "mean_absolute_difference_in_changes_between_members_as_percent_of_their_mean_size": 15.2}}}, {"quantity": "the mean static electronic polarisability, in Å³", "methods_and_checks": ["ωB97M-V without its VV10 term, in PySCF, with all electrons in x2c-TZVPPall and diffuse functions. The polarisability is the electronic part alone, from the dipole in small static fields. The check that follows covers only the members that are marked as within it. On 16 measured polarisabilities (of hydrides, halides, three metallocenes and OsO4), ωB97M-V is off by a mean of 0.31 Å³ (3.6%), which passes the limit of 6% that was set beforehand, as do its trends."], "members": [{"member": "MoCp2Cl2 (X = Cp)", "ωB97M-V": 24.6}, {"member": "MoH2Cl2 (X = H)", "ωB97M-V": 11.0}, {"member": "MoF2Cl2 (X = F)", "ωB97M-V": 10.2}, {"member": "MoCl2Br2 (X = Br)", "ωB97M-V": 17.7}]}]}